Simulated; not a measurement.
{"formula": "Sc2Au7Zn12", "space_group": "P-3", "property": "Mössbauer parameters", "of": {"nucleus": "197Au"}, "method": {"name": "r²SCAN", "program": "dft", "known_error": "Those of linear gold(I) were 11 to 38% too small, and those of square-planar gold(III) up to 1.9 mm/s off, most of all where the measured one is near zero."}, "notes": ["Spin–orbit coupling is left out, which can move the gradients at and beside Au. In our tests it moved some heavy elements' by next to nothing, and Bi's in Bi₂Se₃ by over half.", "The line was fitted to shifts from −1.47 to +2.45 mm/s, so one outside that range may be further off."], "values": {"sites": {"Au1": {"isomer_shift_mm_per_s": null, "quadrupole_splitting_mm_per_s": 1.31, "Vzz_1e21_V_per_m2": 12.4, "asymmetry": 0, "Vzz_axis": "along c"}, "Au2": {"isomer_shift_mm_per_s": null, "quadrupole_splitting_mm_per_s": 2.3, "Vzz_1e21_V_per_m2": 21.2, "asymmetry": 0.37, "Vzz_axis": "at 90° to its shortest bond (to Zn)"}}}, "structure": {"cell": {"a": 11.192, "c": 3.203}, "sites": [["Sc", "2d", "1/3", "2/3", 0.251], ["Au", "1a", 0, 0, 0], ["Au", "6g", 0.1427, 0.4269, 0.7463], ["Zn", "6g", 0.0679, 0.6138, 0.7493], ["Zn", "6g", 0.0774, 0.8274, 0.2543]], "relaxed_in": "r²SCAN", "starting_structure": "a calculated one from the Alexandria database"}, "ground_state": {"method": "r²SCAN", "program": "dft", "energy_above_hull_meV_per_atom": 39, "magnetic_order": "none"}, "notes_on_the_results": {"notes": ["The parameters are for atoms at rest. Velocities are for the γ ray of 77.3 keV. The splitting has the sign of eQVzz, for the ground level's tabulated quadrupole moment Q of +547 mb (Stone, IAEA, INDC(NDS)-0833, 2021). A site's number counts its element's sites in the structure's order.", "At Au1 the isomer shift comes out as +3.93 mm/s.", "At Au2 the isomer shift comes out as +4.29 mm/s.", "By Löwdin's projections in the DFT code, Au1's d orbitals hold 9.79 electrons, and dxy + dx²−y² − (dxz + dyz)/2 − dz² is −0.05, with z along the axis of Vzz; Au2's d orbitals hold 9.73 electrons, and dxy + dx²−y² − (dxz + dyz)/2 − dz² is −0.03, with z along the axis of Vzz. These counts move charge from anions to cations, so they compare only between sites with like neighbours, and to about 0.03 electron. A positive imbalance makes Vzz more positive, but uneven p orbitals, which aren't counted, often outweigh it.", "The isomer shift is against a source in Pt, from the density at the nucleus by a straight line that is fitted to the measured shifts of 12 sites. It misses those by nearly a fifth of their range, so the shift isn't given as a value."]}, "run_times": {"this_property": ["r²SCAN single point with electric field gradients (21 atoms, 576 k-points): 29 s on 16 vCPUs (Intel Xeon).", "r²SCAN single point with electric field gradients on a coarser k-mesh as a check (21 atoms, 375 k-points): 3.2 min on 4 vCPUs (Intel Xeon).", "r²SCAN single point (21 atoms, 375 k-points): 59 s on 16 vCPUs (Intel Xeon).", "Together these used 36 vCPU-minutes."]}}